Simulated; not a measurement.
{"formula": "Mg16IrAl12", "space_group": "Cm", "property": "electric field gradients and quadrupole couplings", "method": {"name": "r²SCAN", "program": "dft", "known_error": "These runs use's own PAW data, which differ from the ground state's."}, "notes": ["The gradients are for atoms at rest. Vzz is the tensor's principal value of largest size. A coupling is the size of eQVzz/h, for the isotope's tabulated quadrupole moment Q (Stone, IAEA, INDC(NDS)-0833, 2021). A site's number counts its element's sites in the structure's order.", "Spin–orbit coupling is left out, which can move the gradients at and beside Ir. In our tests it moved some heavy elements' by next to nothing, and Bi's in Bi₂Se₃ by over half."], "caution": "Some of these results are doubtful; see the notes after them.", "structure": {"cell": {"a": 10.396, "b": 14.505, "c": 8.973, "beta": 124.6}, "sites": [["Mg", "2a", 0, 0, 0], ["Mg", "2a", 0.0175, 0, 0.3631], ["Mg", "2a", 0.3197, 0, 0.0594], ["Mg", "2a", 0.3995, 0, 0.6897], ["Mg", "4b", 0.0273, 0.3123, 0.6672], ["Mg", "4b", 0.0576, 0.3788, 0.3779], ["Mg", "4b", 0.2101, 0.2018, 0.0353], ["Mg", "4b", 0.3342, 0.3245, 0.3615], ["Mg", "4b", 0.3543, 0.341, 0.7583], ["Mg", "4b", 0.456, 0.1532, 0.9584], ["Ir", "2a", 0.6887, 0, 0.7137], ["Al", "2a", 0.6556, 0, 0.1876], ["Al", "2a", 0.8294, 0, 0.5556], ["Al", "4b", 0.0039, 0.19, 0.172], ["Al", "4b", 0.1063, 0.0944, 0.7178], ["Al", "4b", 0.1943, 0.1858, 0.5365], ["Al", "4b", 0.238, 0.4086, 0.9867], ["Al", "4b", 0.2694, 0.0914, 0.3359]], "relaxed_in": "r²SCAN", "starting_structure": "a calculated one from the Alexandria database"}, "values": {"sites": {"Mg1": {"Vzz_1e21_V_per_m2": -1.77, "asymmetry": 0.18, "isotope": "25Mg", "quadrupole_coupling_size_MHz": 8.51, "highest_NQR_line_MHz": 2.54}, "Mg2": {"Vzz_1e21_V_per_m2": -0.17, "asymmetry": 0.09, "isotope": "25Mg", "quadrupole_coupling_size_MHz": 0.812, "highest_NQR_line_MHz": 0.243}, "Mg3": {"Vzz_1e21_V_per_m2": 0.44, "asymmetry": 0.81, "isotope": "25Mg", "quadrupole_coupling_size_MHz": 2.14, "highest_NQR_line_MHz": 0.583}, "Mg4": {"Vzz_1e21_V_per_m2": -0.57, "asymmetry": 0.02, "isotope": "25Mg", "quadrupole_coupling_size_MHz": 2.77, "highest_NQR_line_MHz": 0.83}, "Mg5": {"Vzz_1e21_V_per_m2": 0.56, "asymmetry": 0.93, "isotope": "25Mg", "quadrupole_coupling_size_MHz": 2.71, "highest_NQR_line_MHz": 0.726}, "Mg6": {"Vzz_1e21_V_per_m2": 0.69, "asymmetry": 0.18, "isotope": "25Mg", "quadrupole_coupling_size_MHz": 3.34, "highest_NQR_line_MHz": 0.995}, "Mg7": {"Vzz_1e21_V_per_m2": -0.38, "asymmetry": 0.6, "isotope": "25Mg", "quadrupole_coupling_size_MHz": 1.83, "highest_NQR_line_MHz": 0.518}, "Mg8": {"Vzz_1e21_V_per_m2": -0.34, "asymmetry": 0.66, "isotope": "25Mg", "quadrupole_coupling_size_MHz": 1.65, "highest_NQR_line_MHz": 0.463}, "Mg9": {"Vzz_1e21_V_per_m2": -1.47, "asymmetry": 0.48, "isotope": "25Mg", "quadrupole_coupling_size_MHz": 7.1, "highest_NQR_line_MHz": 2.04}, "Mg10": {"Vzz_1e21_V_per_m2": -0.67, "asymmetry": 0.98, "isotope": "25Mg", "quadrupole_coupling_size_MHz": 3.24, "highest_NQR_line_MHz": 0.86}, "Ir": {"Vzz_1e21_V_per_m2": -14.5, "asymmetry": 0.48, "Vzz_axis": "at 16° to its shortest bond (to Al)", "isotope": "191Ir", "quadrupole_coupling_size_MHz": 286, "highest_NQR_line_MHz": 148}, "Al1": {"Vzz_1e21_V_per_m2": -1.06, "asymmetry": 0.16, "isotope": "27Al", "quadrupole_coupling_size_MHz": 3.77, "highest_NQR_line_MHz": 1.12}, "Al2": {"Vzz_1e21_V_per_m2": -2.14, "asymmetry": 0.09, "isotope": "27Al", "quadrupole_coupling_size_MHz": 7.6, "highest_NQR_line_MHz": 2.28}, "Al3": {"Vzz_1e21_V_per_m2": 0.71, "asymmetry": 0.8, "isotope": "27Al", "quadrupole_coupling_size_MHz": 2.53, "highest_NQR_line_MHz": 0.693}, "Al4": {"Vzz_1e21_V_per_m2": 0.74, "asymmetry": 0.62, "isotope": "27Al", "quadrupole_coupling_size_MHz": 2.63, "highest_NQR_line_MHz": 0.74}, "Al5": {"Vzz_1e21_V_per_m2": 0.8, "asymmetry": 0.49, "isotope": "27Al", "quadrupole_coupling_size_MHz": 2.83, "highest_NQR_line_MHz": 0.813}, "Al6": {"Vzz_1e21_V_per_m2": -1.85, "asymmetry": 0.09, "isotope": "27Al", "quadrupole_coupling_size_MHz": 6.55, "highest_NQR_line_MHz": 1.96}, "Al7": {"Vzz_1e21_V_per_m2": 0.82, "asymmetry": 0.64, "isotope": "27Al", "quadrupole_coupling_size_MHz": 2.89, "highest_NQR_line_MHz": 0.813}}}, "ground_state": {"method": "r²SCAN", "program": "dft", "energy_above_hull_meV_per_atom": 37, "magnetic_order": "none"}, "notes_on_the_results": {"notes": ["By Löwdin's projections in the DFT code, Ir's d orbitals hold 8.54 electrons, and dxy + dx²−y² − (dxz + dyz)/2 − dz² is +0.13, with z along the axis of Vzz. These counts move charge from anions to cations, so they compare only between sites with like neighbours, and to about 0.03 electron. A positive imbalance makes Vzz more positive, but uneven p orbitals, which aren't counted, often outweigh it.", "The gradient at Ir is less sure than the known error says.", "At Mg1, Mg2, Mg3, Mg4, Mg5, Mg6, Mg7, Mg8, Mg9, Mg10, Al1, Al2, Al3, Al4, Al5, Al6 and Al7, a coarser mesh of k-points may change the gradient by up to a quarter, or by 0.04 × 10²¹ V/m² where it is small.", "Where the asymmetry is near 1, Vzz's sign and axis say little."]}, "run_times": {"this_property": ["r²SCAN single point with electric field gradients (29 atoms, 192 k-points): 5.4 min on 4 vCPUs (Intel Xeon).", "r²SCAN single point with electric field gradients on a coarser k-mesh as a check (29 atoms, 96 k-points): 2.5 min on 4 vCPUs (Intel Xeon).", "r²SCAN single point (29 atoms, 180 k-points): 49 s on 16 vCPUs (AMD EPYC).", "Together these used 44 vCPU-minutes."]}}